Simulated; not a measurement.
{"formula": "MgZnNiTi3O9", "space_group": "P3", "property": "phonon spectrum", "method": {"name": "harmonic phonons by finite displacements in r²SCAN+U", "program": "The DFT code for the forces and phonopy 4.13 for the interpolation, with our own scripts for the force constants and sums", "known_error": "In our tests of r²SCAN on magnetic insulators, mostly with a U, the highest optical frequency at Γ, without any longitudinal shift, was typically 1% from the measured one and at worst 35% (17 crystals), and the entropy, which lacks the spins' part, up to 22% too low (4)."}, "notes": ["The force constants are from frozen waves at 4 distinct wavevectors, on a superlattice that is at least 10 Å across.", "The LO–TO splitting is from Born charges and ε∞ found by perturbation theory with PBEsol+U, on the crystal as relaxed in PBEsol+U, with a U of 6.2 eV on Ni, so the longitudinal modes and the highest frequency are less sure than the rest.", "The sums over the modes are given whether or not the crystal survives to each temperature, and leave out anharmonicity, thermal expansion and the spins' part.", "The forces are those of its calculated ferrimagnetic order at 0 K.", "An instability between the calculated wavevectors could be missed, as could a weak one to a uniform strain.", "The Debye temperature is that of a Debye spectrum with the same mean frequency, and can lie far from the usual one, which rests on the sound waves.", "The dispersion's lines are in the reciprocal axes of the conventional cell, and run from Γ up to the wave that doubles the primitive cell. A point with * is interpolated, which is least sure for the lowest branches, and can make a real mode imaginary. At ζ = 0 the longitudinal modes have their shift for that direction.", "The remaining notes are on the crystal's structure and ground state.", "In our tests on oxides of divalent Mn or Ni, the gap in r²SCAN with a U was mostly too narrow, by up to 1.8 eV.", "r²SCAN+U can choose the wrong magnetic order, or give one to a crystal that really has none."], "caution": "The crystal's structure or ground state is in some doubt; see the notes after the results.", "structure": {"cell": {"a": 5.058, "c": 13.861}, "sites": [["Mg", "1a", 0, 0, 0], ["Mg", "1b", "1/3", "2/3", 0.3322], ["Zn", "1a", 0, 0, 0.7125], ["Zn", "1c", "2/3", "1/3", 0.6578], ["Ni", "1b", "1/3", "2/3", 0.0379], ["Ni", "1c", "2/3", "1/3", 0.3705], ["Ti", "1a", 0, 0, 0.2089], ["Ti", "1a", 0, 0, 0.4971], ["Ti", "1b", "1/3", "2/3", 0.5406], ["Ti", "1b", "1/3", "2/3", 0.8325], ["Ti", "1c", "2/3", "1/3", 0.1638], ["Ti", "1c", "2/3", "1/3", 0.8743], ["O", "3d", 0.0175, 0.6473, 0.9338], ["O", "3d", 0.0201, 0.7049, 0.5988], ["O", "3d", 0.0357, 0.3522, 0.4397], ["O", "3d", 0.3141, 0.0166, 0.1071], ["O", "3d", 0.3518, 0.3141, 0.2665], ["O", "3d", 0.3705, 0.0176, 0.7746]], "relaxed_in": "r²SCAN+U (U = 2.4 eV on Ni and 1.4 eV on Ti)", "starting_structure": "a calculated one from the Materials Project"}, "values": {"has_imaginary_modes": false, "highest_frequency_cm-1": 771, "optical_frequencies_at_gamma_cm-1": [83, 83, 97, 97, 135, 164, 167, 167, 170, 172, 172, 204, 212, 213, 213, 223, 228, 228, 237, 243, 257, 265, 265, 279, 279, 282, 282, 293, 293, 303, 303, 312, 312, 327, 327, 327, 335, 335, 336, 347, 347, 363, 363, 371, 371, 375, 376, 386, 395, 403, 403, 410, 410, 415, 417, 434, 434, 473, 473, 479, 479, 482, 482, 485, 498, 501, 507, 533, 533, 560, 560, 565, 565, 602, 602, 609, 609, 611, 616, 626, 626, 690, 697, 705, 707, 766, 770], "frequencies_at_zone_boundary_cm-1": {"A": [41, 41, 50, 50, 89, 93, 121, 121, 136, 145, 145, 192, 192, 194, 203, 203, 208, 215, 230, 230, 232, 242, 254, 265, 265, 265, 278, 278, 280, 280, 296, 296, 306, 306, 309, 309, 323, 323, 338, 340, 340, 349, 349, 358, 358, 369, 372, 375, 375, 383, 388, 395, 395, 400, 413, 416, 422, 422, 428, 428, 474, 474, 478, 478, 481, 481, 491, 493, 503, 535, 535, 550, 550, 581, 581, 588, 588, 610, 612, 617, 619, 619, 622, 622, 697, 706, 706, 761, 766, 771], "M": [112, 118, 120, 127, 132, 134, 141, 149, 155, 164, 168, 175, 181, 183, 186, 188, 197, 203, 214, 222, 235, 246, 256, 259, 262, 274, 275, 279, 281, 286, 293, 298, 301, 303, 308, 314, 319, 319, 323, 328, 330, 337, 339, 351, 356, 359, 364, 367, 370, 383, 386, 391, 396, 400, 414, 418, 424, 431, 431, 436, 447, 450, 456, 463, 468, 471, 488, 493, 509, 522, 523, 525, 567, 570, 590, 596, 598, 609, 627, 643, 648, 674, 677, 680, 714, 718, 722, 737, 758, 764], "L": [112, 119, 119, 127, 133, 138, 139, 147, 156, 164, 168, 173, 180, 183, 184, 187, 197, 207, 215, 219, 233, 249, 254, 257, 262, 275, 278, 281, 283, 285, 287, 298, 301, 304, 308, 314, 316, 319, 324, 327, 329, 338, 343, 348, 357, 362, 362, 366, 371, 383, 387, 392, 394, 404, 411, 416, 426, 429, 434, 438, 444, 452, 456, 464, 470, 472, 479, 501, 505, 521, 523, 526, 564, 582, 588, 592, 596, 605, 632, 635, 657, 672, 676, 680, 714, 720, 722, 744, 748, 767]}, "dispersion_cm-1": {"(ζ, 0, 0)": {"ζ = 0": [0, 0, 0, 83, 83, 97, 97, 135, 164, 167, 168, 170, 172, 173, 204, 211, 213, 213, 223, 228, 229, 237, 243, 257, 265, 266, 279, 281, 282, 285, 293, 296, 303, 307, 312, 320, 327, 327, 335, 335, 336, 345, 347, 362, 363, 369, 371, 375, 376, 377, 386, 395, 403, 403, 410, 411, 415, 417, 434, 469, 473, 478, 479, 481, 482, 485, 486, 498, 501, 507, 533, 557, 560, 565, 565, 602, 602, 609, 609, 611, 616, 626, 626, 690, 697, 705, 707, 766, 767, 770], "ζ = 1/4*": [72, 78, 98, 117, 122, 126, 130, 150, 151, 160, 177, 179, 184, 187, 192, 197, 204, 207, 212, 219, 227, 235, 239, 253, 263, 263, 273, 279, 283, 288, 290, 292, 299, 301, 310, 314, 321, 325, 328, 333, 342, 344, 349, 352, 356, 362, 370, 376, 380, 383, 386, 391, 395, 401, 414, 422, 430, 439, 442, 444, 456, 460, 463, 470, 474, 477, 485, 501, 504, 512, 536, 549, 550, 570, 582, 590, 596, 614, 618, 633, 636, 650, 652, 698, 704, 709, 711, 754, 763, 767], "ζ = 1/2": [112, 118, 120, 127, 132, 134, 141, 149, 155, 164, 168, 175, 181, 183, 186, 188, 197, 203, 214, 222, 235, 246, 256, 259, 262, 274, 275, 279, 281, 286, 293, 298, 301, 303, 308, 314, 319, 319, 323, 328, 330, 337, 339, 351, 356, 359, 364, 367, 370, 383, 386, 391, 396, 400, 414, 418, 424, 431, 431, 436, 447, 450, 456, 463, 468, 471, 488, 493, 509, 522, 523, 525, 567, 570, 590, 596, 598, 609, 627, 643, 648, 674, 677, 680, 714, 718, 722, 737, 758, 764]}, "(ζ, ζ, 0)": {"ζ = 0": [0, 0, 0, 83, 83, 97, 97, 135, 164, 167, 168, 170, 172, 173, 204, 211, 213, 213, 223, 228, 229, 237, 243, 257, 265, 266, 279, 281, 282, 285, 293, 296, 303, 307, 312, 320, 327, 327, 335, 335, 336, 345, 347, 362, 363, 369, 371, 375, 376, 377, 386, 395, 403, 403, 410, 411, 415, 417, 434, 469, 473, 478, 479, 481, 482, 485, 486, 498, 501, 507, 533, 557, 560, 565, 565, 602, 602, 609, 609, 611, 616, 626, 626, 690, 697, 705, 707, 766, 767, 770], "ζ = 1/3*": [111, 117, 125, 142, 142, 144, 149, 156, 159, 162, 164, 173, 174, 181, 184, 194, 200, 205, 214, 217, 223, 236, 239, 260, 271, 274, 274, 281, 288, 291, 299, 302, 303, 317, 317, 320, 326, 329, 332, 337, 337, 342, 347, 350, 352, 357, 363, 365, 369, 378, 382, 386, 386, 388, 403, 409, 414, 423, 427, 427, 451, 453, 454, 472, 474, 475, 482, 485, 490, 505, 505, 508, 576, 576, 578, 599, 604, 605, 651, 652, 659, 683, 685, 687, 727, 727, 728, 735, 738, 742], "ζ = 1/2": [112, 118, 120, 127, 132, 134, 141, 149, 155, 164, 168, 175, 181, 183, 186, 188, 197, 203, 214, 222, 235, 246, 256, 259, 262, 274, 275, 279, 281, 286, 293, 298, 301, 303, 308, 314, 319, 319, 323, 328, 330, 337, 339, 351, 356, 359, 364, 367, 370, 383, 386, 391, 396, 400, 414, 418, 424, 431, 431, 436, 447, 450, 456, 463, 468, 471, 488, 493, 509, 522, 523, 525, 567, 570, 590, 596, 598, 609, 627, 643, 648, 674, 677, 680, 714, 718, 722, 737, 758, 764]}, "(0, 0, ζ)": {"ζ = 0": [0, 0, 0, 83, 83, 97, 97, 135, 165, 167, 167, 171, 172, 172, 206, 212, 213, 213, 223, 228, 228, 238, 256, 265, 265, 275, 279, 279, 282, 282, 293, 293, 303, 303, 312, 312, 327, 327, 335, 335, 336, 347, 347, 363, 363, 369, 371, 371, 375, 380, 388, 396, 403, 403, 410, 410, 416, 417, 434, 434, 473, 473, 479, 479, 482, 482, 486, 499, 501, 533, 533, 560, 560, 565, 565, 603, 603, 604, 609, 609, 611, 616, 626, 626, 697, 705, 707, 752, 767, 770], "ζ = 1/4*": [23, 23, 47, 68, 68, 110, 110, 130, 138, 154, 155, 183, 185, 190, 207, 208, 210, 214, 225, 228, 230, 240, 255, 264, 266, 271, 278, 278, 281, 282, 292, 297, 304, 305, 309, 312, 324, 326, 337, 337, 339, 345, 350, 357, 364, 369, 371, 373, 374, 382, 387, 397, 398, 398, 414, 415, 417, 417, 431, 433, 473, 474, 478, 479, 481, 482, 487, 496, 503, 534, 534, 552, 555, 571, 575, 594, 598, 607, 612, 613, 616, 616, 624, 625, 697, 705, 706, 756, 767, 771], "ζ = 1/2": [41, 41, 50, 50, 89, 93, 121, 121, 136, 145, 145, 192, 192, 194, 203, 203, 208, 215, 230, 230, 232, 242, 254, 265, 265, 265, 278, 278, 280, 280, 296, 296, 306, 306, 309, 309, 323, 323, 338, 340, 340, 349, 349, 358, 358, 369, 372, 375, 375, 383, 388, 395, 395, 400, 413, 416, 422, 422, 428, 428, 474, 474, 478, 478, 481, 481, 491, 493, 503, 535, 535, 550, 550, 581, 581, 588, 588, 610, 612, 617, 619, 619, 622, 622, 697, 706, 706, 761, 766, 771]}}, "density_of_states": {"bin_width_cm-1": 40, "percent_of_modes": [0, 1, 3, 6, 8, 7, 7, 10, 10, 9, 7, 7, 5, 2, 5, 4, 3, 4, 3, 1]}, "mean_frequency_cm-1": 382, "mean_frequency_by_element_cm-1": {"Mg": 316, "Zn": 169, "Ni": 213, "Ti": 328, "O": 450}, "debye_temperature_of_the_mean_frequency_K": 733, "widest_gap_cm-1": 0, "zero_point_energy_meV_per_atom": 71.0, "vibrational_free_energy_meV_per_atom": {"50 K": 71, "100 K": 70, "200 K": 64, "298 K": 50, "600 K": -26, "1000 K": -183}, "vibrational_entropy_J_per_K_mol_atoms": {"50 K": 0.5, "100 K": 2.9, "200 K": 9.9, "298 K": 16.4, "600 K": 31.2, "1000 K": 43.3}, "isochoric_heat_capacity_J_per_K_mol_atoms": {"50 K": 1.5, "100 K": 6.1, "200 K": 14.2, "298 K": 18.6, "600 K": 23.0, "1000 K": 24.2}, "isochoric_specific_heat_at_298_K_J_per_g_K": 0.64, "mean_on_site_force_constant_N_per_m": {"Mg": 157, "Zn": 134, "Ni": 179, "Ti": 386, "O": 215}, "rms_displacement_along_one_axis_at_298_K_Å": {"Mg": 0.072, "Zn": 0.077, "Ni": 0.065, "Ti": 0.062, "O": 0.071}, "rms_displacement_along_one_axis_at_0_K_Å": {"Mg": 0.05, "Zn": 0.042, "Ni": 0.039, "Ti": 0.038, "O": 0.053}, "rms_displacement_by_axis_at_298_K_Å": {"Mg": {"c": 0.072, "perpendicular to c": 0.072}, "Zn": {"c": 0.082, "perpendicular to c": 0.075}, "Ni": {"c": 0.066, "perpendicular to c": 0.065}, "Ti": {"c": 0.063, "perpendicular to c": 0.062}, "O": {"c": 0.074, "perpendicular to c": 0.07}}}, "ground_state": {"method": "r²SCAN+U", "program": "dft", "energy_above_hull_meV_per_atom": 12, "magnetic_order": "ferrimagnetic", "kind_of_order_is_decided_in_this_method": false}, "notes_on_the_results": {"notes": ["The optical frequencies at Γ are without the shift of the longitudinal modes, which takes none above the highest.", "The zone's boundary is listed only where a wave doubles the cell. The softest mode there has 35% of its kinetic energy on Ti, 35% on O and 19% on Ni, and moves the atoms mostly perpendicular to c.", "The spectrum has no gap wider than 6 cm⁻¹.", "The remaining notes are on the crystal's structure and ground state.", "The magnetic order is undecided, since the lowest states are too close to rank with confidence. Its opposed Ni moments are equal, as in an antiferromagnet, and it counts as ferrimagnetic only because no symmetry relates their sites."]}, "run_times": {"this_property": ["r²SCAN+U single point, 271 runs (spin-polarised): from 40 s (30 atoms, 72 k-points) to 4.6 min (60 atoms, 36 k-points) on 16 vCPUs, summing to 11 h.", "PBEsol+U single point (30 atoms, 36 k-points, spin-polarised): 16 s on 4 vCPUs (AMD EPYC).", "PBEsol+U single point (30 atoms, 144 k-points, spin-polarised): 21 s on 16 vCPUs (AMD EPYC).", "PBEsol+U relaxation (30 atoms, 36 k-points, spin-polarised, 6 steps): 17 s on 16 vCPUs (AMD EPYC).", "PBEsol+U single point with band energies, 2 runs (30 atoms, 144 k-points, spin-polarised): 36 s (bands at 51 k-points) and 38 s (bands at 43 k-points) on 16 vCPUs (AMD EPYC).", "PBEsol+U DFPT permittivity and Born charges with their ground state (30 atoms, 36 k-points, further k-points of its own for the field's response, spin-polarised): 4.8 min on 4 vCPUs (Intel Xeon Platinum 8488C).", "phonopy, phonon spectrum and thermal properties from given force constants (30 atoms): 52 s on 4 vCPUs (Intel Xeon).", "phonopy, phonon density of states from given force constants (30 atoms): 21 s on 4 vCPUs (Intel Xeon).", "phonopy, phonon dispersion from given force constants (30 atoms): 2 s on 4 vCPUs (Intel Xeon).", "Together these used 173 vCPU-hours."]}}